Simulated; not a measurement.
{"formula": "IrPd2Bi4", "space_group": "C2/m", "property": "orbital make-up of the electronic states", "method": {"name": "r²SCAN, with Löwdin's projections of the states", "program": "our DFT code", "known_error": "In our tests on 61 crystals, our DFT code and VASP agreed within 0.05 eV on a centre and 1 point on a share nine times in ten, but another choice of orbitals often changes a share by 10 to 60% of itself, and typically moves a centre by 0.1 eV, or by 0.3 for an early metal's d and 0.7 for a metal's p."}, "notes": ["Our DFT code projects the states on free atoms' orbitals, made orthogonal by Löwdin's method, and our own script averages over energy, so counts and shares are approximate.", "A shell's centre is the mean energy of the middle 80% of its filled states, over all its element's atoms, and its marks are the means around their 10% and 90% points. Its count includes its share of the bonds, so a formally empty shell has one too.", "Energies are from the Fermi level, and states are counted down to −12 eV, or −17 for Bi 6s and Bi 6p. A shell may have gaps between its marks, so its centre is a mean and needn't be a level. Weight in a distant band can pull a mark far out, and the centre too.", "Densities of states are of both spins, and are converged to about 5%, except beside narrow peaks and in dips. Those at the Fermi level are averaged over about 0.1 eV, so beside a steep edge they take in its tail.", "The rest of the states lies in shells that aren't named, such as most elements' outer s, or in no orbital, as between the atoms. Most metals' empty p shells aren't projected on, so their neighbours' counts and shares take in part of that weight.", "These states are calculated without spin–orbit coupling, which would split Bi 6p and Ir 5d."], "structure": {"cell": {"a": 13.267, "b": 4.181, "c": 7.062, "beta": 120.39}, "sites": [["Ir", "2a", 0, 0, 0], ["Pd", "4i", 0.2559, 0, 0.2751], ["Bi", "4i", 0.1129, 0, 0.457], ["Bi", "4i", 0.3752, 0, 0.0379]], "relaxed_in": "r²SCAN", "starting_structure": "a calculated one from the Alexandria database"}, "values": {"filled_shells": {"Ir 5d": {"electrons_per_atom": 8.2, "centre_eV": -2.69, "lower_mark_eV": -4.7, "upper_mark_eV": -1.0}, "Pd 4d": {"electrons_per_atom": 9.3, "centre_eV": -3.26, "lower_mark_eV": -4.6, "upper_mark_eV": -1.8}, "Bi 6s": {"electrons_per_atom": 1.8, "centre_eV": -11.15, "lower_mark_eV": -12.3, "upper_mark_eV": -5.9}, "Bi 6p": {"electrons_per_atom": 3.1, "centre_eV": -3.21, "lower_mark_eV": -5.6, "upper_mark_eV": -0.7}}, "states_at_the_fermi_level_per_eV_per_atom": 0.42, "mean_states_per_eV_per_atom_in_ranges_from_the_fermi_level": {"−1.5 to 0 eV": 0.56, "−0.3 to 0 eV": 0.45, "0 to 0.3 eV": 0.43, "0 to 1.5 eV": 0.45}, "shares_at_the_fermi_level_percent": {"Bi 6p": 53, "Ir 5d": 19, "Pd 4d": 15, "Bi 6s": 6, "the rest": 6}, "states_at_the_fermi_level_per_eV_per_atom_of_its_element": {"Ir 5d": 0.58, "Pd 4d": 0.23, "Bi 6s": 0.043, "Bi 6p": 0.4}}, "ground_state": {"method": "r²SCAN", "program": "our DFT code", "energy_above_hull_meV_per_atom": 52, "magnetic_order": "none"}, "notes_on_the_results": {"notes": ["Within 1.5 eV of the Fermi level the density of states, per eV and atom and averaged over about 0.1 eV, is highest (0.75) at the lower end of that range. Within 1.5 eV of the Fermi level it is lowest (0.40) at the upper end of that range."]}, "run_times": {"this_property": ["Our DFT code, r²SCAN single point with density of states (7 atoms, 486 k-points, 3,179-point k-mesh for the density of states): 56 s on 16 vCPUs (Intel Xeon)."]}}